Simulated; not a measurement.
{"formula": "Cs2SrCaBr6", "space_group": "Fm-3m", "property": "relaxed structure and formation energy", "method": {"name": "r²SCAN+rVV10", "program": "dft"}, "notes": ["A learned potential took the relaxation's first steps, and DFT finished it. No distortion of lower symmetry was looked for, except any that an order of spins or orbitals brings, so the crystal may be unstable against one.", "The hull is built from a list of measured and predicted phases of these elements, in the same method. Most of those were relaxed by a learned potential and then loosely by DFT, which in a few left the potential's cell as it was.", "The formation energy is relative to bcc Cs, fcc Sr (ferromagnetic in r²SCAN+rVV10, unlike the real metal; the moments lower that metal by about 8 meV per Sr atom), fcc Ca and solid Br₂.", "Our list of phases has no other structure of this formula, so none was compared.", "The gap of a halide in r²SCAN+rVV10 is typically 25 to 35% too narrow, by our tests."], "values": {"formation_energy_eV_per_atom": -2.257, "energy_above_hull_meV_per_atom": 22, "cohesive_energy_eV_per_atom": 3.72, "band_gap_eV": 5.01, "gap_is_direct": true, "least_direct_gap_eV": 5.01, "density_g_per_cm3": 3.75, "volume_Å3_per_atom": 38.63, "magnetic_order": "none", "dimensions_of_bonding": 3, "is_polar": false, "nearest_neighbours_Å": {"Ca–Br": 2.83, "Sr–Br": 2.95, "Cs–Br": 4.09}, "neighbours": {"Cs": "12 Br at 4.09 Å [CsBr₁₂ cuboctahedron]", "Sr": "6 Br at 2.95 Å [SrBr₆ octahedron]", "Ca": "6 Br at 2.83 Å [CaBr₆ octahedron]", "Br": "1 Ca at 2.83 Å, 1 Sr at 2.95 Å and 4 Cs at 4.09 Å"}, "lowest_mixture_of_other_formulas": [{"formula": "CsCaBr3", "space_group": "I4/mcm", "share_of_atoms": 0.5, "formation_energy_eV_per_atom": -2.256, "structure_is_by_analogy": true}, {"formula": "CsSr2Br5", "space_group": "P2_1/c", "share_of_atoms": 0.4, "formation_energy_eV_per_atom": -2.363, "structure_is_by_analogy": true}, {"formula": "CsBr", "space_group": "Pm-3m", "share_of_atoms": 0.1, "formation_energy_eV_per_atom": -2.06, "structure_is_from": "the Materials Project"}], "energy_above_that_mixture_meV_per_atom": 22}, "structure": {"cell": {"a": 11.561}, "sites": [["Cs", "8c", 0.25, 0.25, 0.25], ["Sr", "4a", 0, 0, 0], ["Ca", "4b", 0.5, 0.5, 0.5], ["Br", "24e", 0.2555, 0, 0]], "relaxed_in": "r²SCAN+rVV10", "before_relaxation": {"source": "a calculated one from the Alexandria database", "space_group": "Fm-3m", "cell": {"a": 11.789}, "sites": [["Cs", "8c", 0.25, 0.25, 0.25], ["Sr", "4a", 0, 0, 0], ["Ca", "4b", 0.5, 0.5, 0.5], ["Br", "24e", 0.2555, 0, 0]]}}, "notes_on_the_results": {"notes": ["Through its 6 Br, Sr shares corners with 6 Ca. Through its 6 Br, Ca shares corners with 6 Sr. That count leaves out Cs.", "No moments survive from a start with parallel spins.", "The band gap is direct, at Γ."], "on_the_method": {"known_error": "On compounds with a large volume per atom in our tests, it missed measured formation enthalpies by 0.06 eV per atom and volumes by 1.7% on average. Its competing phases and elements may have used any of our builds. Put on one zero, their energies agreed within 0.13 meV per atom in nine of ten, but about one magnetic run in fifty ended in another state."}}, "run_times": {"relaxation_and_ground_state": ["The learned potential PET-MAD, first guess at the structure, which DFT may not use (10 atoms): 9 s on 4 vCPUs (AMD EPYC).", "r²SCAN+rVV10 single point (10 atoms, 3×3×3 k-mesh, spin-polarised): 20 s on 4 vCPUs (Intel Xeon).", "r²SCAN+rVV10 relaxation (10 atoms, 3×3×3 k-mesh, 5 steps): 8 s on 4 vCPUs (Intel Xeon).", "r²SCAN+rVV10 relaxation (10 atoms, 5×5×5 k-mesh, 2 steps): 5 s on 16 vCPUs (Intel Xeon).", "r²SCAN+rVV10 single point with band energies, 2 runs (10 atoms, 3×3×3 k-mesh): 11 s (bands at 2 k-points) and 19 s (bands at 22 k-points) on 4 vCPUs (Intel Xeon).", "Together these used 5.8 vCPU-minutes."]}}